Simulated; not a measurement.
{"formula": "KCeAuSe3", "space_group": "Cmcm", "property": "electric field gradients and quadrupole couplings", "method": {"name": "r²SCAN+rVV10", "program": "dft", "known_error": "These runs use's own PAW data, which differ from the ground state's."}, "notes": ["The gradients are for atoms at rest. Vzz is the tensor's principal value of largest size. A coupling is the size of eQVzz/h, for the isotope's tabulated quadrupole moment Q (Stone, IAEA, INDC(NDS)-0833, 2021). A site's number counts its element's sites in the structure's order.", "Spin–orbit coupling is left out, which can move the gradients at and beside Ce and Au. In our tests it moved some heavy elements' by next to nothing, and Bi's in Bi₂Se₃ by over half.", "The remaining notes are on the crystal's structure and ground state.", "r²SCAN leaves the 4f electron of trivalent Ce at the Fermi level, which can make an insulator a metal. A partly filled 4f shell has several states in r²SCAN, and a calculation can end in one that is up to 0.1 eV per atom above the lowest.", "With spin–orbit coupling a gap in r²SCAN+rVV10 is usually too narrow, so it needn't be nearer the real one than the gap without."], "caution": "Some of these results are doubtful; see the notes after them.", "structure": {"cell": {"a": 4.197, "b": 14.328, "c": 10.762}, "sites": [["K", "4c", 0, 0.2495, 0.25], ["Ce", "4a", 0, 0, 0], ["Au", "4c", 0, 0.5417, 0.25], ["Se", "4c", 0, 0.9271, 0.25], ["Se", "8f", 0, 0.3661, 0.5468]], "relaxed_in": "r²SCAN+rVV10", "starting_structure": "a calculated one from the Alexandria database"}, "values": {"sites": {"K": {"Vzz_1e21_V_per_m2": -0.28, "asymmetry": 0.05, "isotope": "39K", "quadrupole_coupling_size_MHz": 0.411, "highest_NQR_line_MHz": 0.206}, "Ce": {"Vzz_1e21_V_per_m2": null}, "Au": {"Vzz_1e21_V_per_m2": -9.67, "asymmetry": 0.18, "Vzz_axis": "along c", "isotope": "197Au", "quadrupole_coupling_size_MHz": 128, "highest_NQR_line_MHz": 64.3}, "Se1": {"Vzz_1e21_V_per_m2": -13.1, "asymmetry": 0.94}, "Se2": {"Vzz_1e21_V_per_m2": 18.8, "asymmetry": 0.02}}}, "ground_state": {"method": "r²SCAN+rVV10", "program": "dft", "energy_above_hull_meV_per_atom": 3, "magnetic_order": "none"}, "notes_on_the_results": {"notes": ["In 10²¹ V/m², Vzz comes out as +6.92 (asymmetry 0.11) at Ce. That isn't given as a value, since the f shell may be partly filled, and this calculation can't be relied on for which of its orbitals are filled.", "By Löwdin's projections in the DFT code, Au's d orbitals hold 9.68 electrons, and dxy + dx²−y² − (dxz + dyz)/2 − dz² is +0.07, with z along the axis of Vzz. These counts move charge from anions to cations, so they compare only between sites with like neighbours, and to about 0.03 electron. A positive imbalance makes Vzz more positive, but uneven p orbitals, which aren't counted, often outweigh it.", "The gradient at Au is less sure than the known error says. Those of linear gold(I) were 11 to 38% too small, and those of square-planar gold(III) up to 1.9 mm/s off, most of all where the measured one is near zero.", "Where the asymmetry is near 1, Vzz's sign and axis say little.", "The remaining notes are on the crystal's structure and ground state.", "At its size, the gap in r²SCAN+rVV10 is typically 20 to 40% too narrow, by our tests, and can be under half the real one.", "Its Ce comes out tetravalent, with no moment, which is doubtful in a compound without N, O, F or Cl: in our tests Ce was trivalent in all 30 such compounds that had a gap and a measured structure, though most of their formulas ask for that. So the real crystal, if it exists, may have moments on Ce, and then a narrower gap or none, whatever the method's usual error."]}, "run_times": {"this_property": ["r²SCAN+rVV10 single point with electric field gradients (12 atoms, 144 k-points): 54 s on 4 vCPUs (Intel Xeon).", "r²SCAN+rVV10 single point (12 atoms, 144 k-points): 75 s on 4 vCPUs (Intel Xeon).", "Together these used 8.6 vCPU-minutes."]}}